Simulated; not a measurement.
{"property": "adsorption energy", "adsorbate": "Ru(dmbd)(CO)3", "adsorbate_name": "tricarbonyl(2,3-dimethylbutadiene)ruthenium", "adsorbate_formula": "C9H10O3Ru", "surface": "W(110), with half a layer of O in threefold hollows (2×1)", "series": ["Adsorption of compounds of Ru on W(110), with half a layer of O in threefold hollows (2×1), changing the ligands", "Adsorption of Ru(dmbd)(CO)3 on metals with adsorbed O, changing the metal, with its usual cover of O"], "definition": "The energy of the slab with one adsorbate, less those of the relaxed clean slab and the free adsorbate, so that a negative one means binding. It has no zero-point, thermal or spin–orbit term.", "method": "Plane-wave PAW DFT, with a dipole correction and Gaussian smearing of 0.2 eV, extrapolated to none. r²SCAN+rVV10 relaxed the slabs at a cutoff of 570 eV with a Γ-centred 3×3 mesh. rev-vdW-DF2 and vdW-DF2 each relaxed the lowest structure and its references again, with no search of its own (so a looser form may be lower in it) and with the slab scaled to its own lattice, at 510 eV (570 for vdW-DF2). The free adsorbate is in a box, at Γ with 0.01 eV of smearing, relaxed from a conformer that the learned potential OrbMol chose. The DFT code's cutoffs are the middle of a smooth edge, and its single points have its search for lower electronic states. The slab's runs have no spin, and that with the adsorbate was tested for a magnetic state.", "slab": "The slab was cut from the bulk crystal, with 4 atomic layers. The lowest 2 are held at the bulk's places. Its cell has 64 W and 8 O, and one adsorbate on one side, which is 0.88 per nm².", "search": "The learned potential PET-MAD with D3 and another learned potential proposed poses from 240 starts and 48 further moves. DFT took a few steps in 16 trials, and went on to relax 5. The search was for the whole molecule, and didn't look for its reactions, whose products may lie much lower. A further search with PET-MAD, from 80 more starts, let the molecule's ligands slip on its metal, and DFT's trials include its best whole poses. Starts were put in contact, so a barrier may lie between the gas and a structure here.", "known_errors": "This sort of face wasn't checked against measurements. On others r²SCAN+rVV10 mostly bound small adsorbates too strongly, with mean errors of 23% for atoms, radicals and CO on bare metals, 31% for other molecules there and 41% on bare conducting compounds. Against the RPA on its own structures, on Cu, Ru, Mo and TiN, r²SCAN+rVV10 bound molecules more strongly by 0.42 eV on average (44%, in 38 cases), and atoms and radicals by 0.45 eV (12%, in 17). rev-vdW-DF2 did so by 21% and 13%. In 70 random cases, two searches that were at least as thorough as this one differed by over 0.05 eV in five (by up to 1.2 eV, or about 50%), and in a sixth only one of them found a minimum with the molecule whole. So a lower structure is missed in a few per cent or more. In 25 cases, 1.3 to 2 times the area moved the energy by 0.02 eV on average (1%), and 0.19 at most. On ten metallic faces two more held layers moved CO's and O's energies by 0.06 eV on average (2%), and by 0.13 at most.", "adsorption_energy_eV": {"r²SCAN+rVV10": -1.82, "rev-vdW-DF2": -1.43, "vdW-DF2": 0.15}, "agreement": "The functionals disagree on the sign, which is negative only in r²SCAN+rVV10 and rev-vdW-DF2. They span 1.97 eV, or 108% of r²SCAN+rVV10's value.", "lower_product_from_another_start": {"about": "So in r²SCAN+rVV10 the whole adsorbate is at best metastable. The barrier to this wasn't calculated and may be high, and other products may lie lower.", "binding": "It is split into C8H10O2Ru (bonded to the surface's W) and CO (bonded to the surface's W). Within the adsorbate 1 Ru–C bond opened.", "energy_from_the_same_zero_eV": {"r²SCAN+rVV10": -2.0, "rev-vdW-DF2": -1.61, "vdW-DF2": -0.3}}, "in_r²SCAN+rVV10": {"geometry": {"about": "A bond here is a distance within 0.4 Å of the sum of two covalent radii, or 0.3 Å with H.", "binding": "2 of its C are each bonded to 3 W of the surface; 1 of its O is bonded to 2 W of the surface; 1 of its O is bonded to 1 W of the surface.", "bonds_to_the_surface": {"adsorbate C (which had bonds to 1 O and 1 Ru) to surface W (which had 2 O among its neighbours)": {"ang": [2.19, 2.22], "bond_index_ICOBI": [0.55, 0.52]}, "adsorbate O (which had bonds to 1 C) to surface W (which had 1 O among its neighbours)": {"ang": [2.12, 2.17], "bond_index_ICOBI": [0.37, 0.35]}, "adsorbate C (which had bonds to 1 O and 1 Ru) to surface W (which had 1 O among its neighbours)": {"ang": [2.24, 2.25, 2.31, 2.67], "bond_index_ICOBI": [0.34, 0.46, 0.29, 0.2]}, "adsorbate O (which had bonds to 1 C) to surface W (which had 2 O among its neighbours)": {"ang": [2.29], "bond_index_ICOBI": [0.29]}}, "height_of_its_lowest_C_over_the_outermost_O_ang": 0.35, "its_most_changed_bonds_free_and_adsorbed_ang": {"C–O": [[1.147, 1.364], [1.146, 1.269], [1.144, 1.146]], "Ru–C": [[2.202, 2.336], [1.911, 2.034], [2.213, 2.322], [1.91, 1.995]], "C–C": [[1.438, 1.399], [1.438, 1.41], [1.425, 1.449], [1.499, 1.496]]}, "largest_move_in_the_slab_but_for_H_ang": {"W": 0.18}, "shortest_distance_to_its_periodic_images_ang": 4.77}, "parts_of_the_energy_eV": {"straining_the_slab": 0.64, "straining_the_adsorbate": 4.21, "between_its_periodic_images_without_the_slab": -0.01, "joining_the_two_in_those_shapes": -6.66}, "rVV10's_term_within_the_whole_eV": -1.16, "bader_charges_e": {"net_on_the_adsorbate's_atoms": -1.53, "at_its_closest_bonds_before_and_after": {"adsorbate O (which had bonds to 1 C)": [-1.2, -1.12], "surface W (which had 2 O among its neighbours)": [0.64, 0.77], "adsorbate C (which had bonds to 1 O and 1 Ru)": [0.99, -0.21], "surface W (which had 1 O among its neighbours)": [0.38, 0.74]}}, "dipole_of_the_free_adsorbate_debye": 3.46, "work_function_clean_and_covered_eV": [5.13, 4.19], "d_band_centre_of_the_clean_site_from_the_fermi_level_eV": {"W": -0.11}, "other_relaxed_structures": [{"binding": "Its Ru is bonded to 1 O and 2 W of the surface; 1 of its C is bonded to 3 W of the surface; 1 of its O is bonded to 2 W of the surface. Within the adsorbate 2 Ru–C bonds opened.", "closest_bonds": ["adsorbate Ru (which had bonds to 7 C) to surface W (which had 1 O among its neighbours), 2.71 Å", "adsorbate C (which had bonds to 1 O and 1 Ru) to surface W (which had 1 O among its neighbours), 2.06 Å"], "energy_from_the_same_zero_eV": -1.75}, {"binding": "2 of its C are each bonded to 3 W of the surface; 2 of its O are each bonded to 2 W of the surface; its Ru is bonded to 1 O of the surface.", "closest_bonds": ["adsorbate C (which had bonds to 1 O and 1 Ru) to surface W (which had 1 O among its neighbours), 2.12 Å", "adsorbate C (which had bonds to 1 O and 1 Ru) to surface W (which had 1 O among its neighbours), 2.22 Å"], "energy_from_the_same_zero_eV": -1.7}], "structure": {"about": "In Å, from the slab's nearest atom, with z along the outward normal.", "cell_ang": [[10.951, 0.0, 0.0], [-3.65, 10.325, 0.0], [0.0, 0.0, 29.0]], "adsorbate": ["Ru -0.22 -3.08 2.82", "C -1.31 -1.88 4.51", "C -2.02 -3.07 4.29", "C -3.47 -3.04 3.91", "C -1.30 -4.32 4.35", "C -1.96 -5.64 4.06", "C 0.06 -4.28 4.74", "H -1.79 -0.94 4.25", "H -0.50 -1.81 5.22", "H -3.79 -2.03 3.67", "H -3.70 -3.70 3.08", "H -4.05 -3.39 4.77", "H -2.71 -5.57 3.27", "H -2.45 -5.99 4.97", "H -1.22 -6.38 3.76", "H 0.65 -5.18 4.64", "H 0.40 -3.58 5.49", "C -0.62 -1.61 1.54", "O -1.11 -0.35 1.77", "C 0.49 -4.68 1.79", "O 1.39 -5.48 2.18", "C 1.40 -2.49 3.51", "O 2.36 -2.14 4.03"], "nearest_atoms_of_the_slab": ["W 0.00 0.00 0.00", "W 1.82 -5.20 0.07", "W -1.80 -2.71 0.07", "W -0.84 -5.25 0.10", "W 0.85 -2.59 0.16", "W -2.62 -0.07 0.08", "O -2.38 -4.40 1.20", "O 3.38 -4.27 1.19", "O -3.28 -1.77 1.16", "O -1.31 -6.99 1.20", "O 2.47 -1.69 1.21", "O 1.49 0.86 1.20", "O -4.07 0.83 1.20", "O 4.16 -6.93 1.17", "W 2.75 -7.73 -0.03", "W 0.09 -7.86 0.04", "W -4.60 -2.56 -0.07", "W -3.69 -5.16 -0.07", "W -0.85 -1.37 -2.19"]}}, "as_the_other_functionals_relaxed_it": {"rev-vdW-DF2": {"lattice_longer_by_percent": 0.3, "bond_from_its_C_to_W_ang": 2.19}, "vdW-DF2": {"lattice_longer_by_percent": 2.7, "binding": "1 of its C is bonded to 3 W of the surface; 2 of its O are each bonded to 1 W of the surface; 1 of its C is bonded to 2 W of the surface.", "bond_from_its_C_to_W_ang": 2.22}}, "orbital_levels_from_the_vacuum_eV": {"about": "An empty level within 1.2 eV of the vacuum is left out.", "r²SCAN+rVV10": {"free_adsorbate": {"highest_filled": -5.77, "lowest_empty": -1.55}}}, "runs_below": "They are those on the slab with its adsorbate, and any that ran out of memory. The references' had like inputs, and are left out with their warnings. The first steps were stopped after six on purpose, which the DFT code can call a failure.", "run_times": ["relaxations with a learned potential, and not DFT (95 atoms): 39 s on one shared H100.", "search for poses with the learned potential PET-MAD-S 1.6.0 and D3, 2 runs (95 atoms): 745 to 1,025 s each on 16 vCPUs (Intel Xeon).", "r²SCAN+rVV10 first steps from several poses in the DFT code, 5 runs (95 atoms): 1,035 to 3,641 s each on 8 vCPUs (AMD EPYC, Intel Xeon).", "r²SCAN+rVV10 relaxation, 6 runs (95 atoms): 876 to 2,992 s each on 8 vCPUs (AMD EPYC, Intel Xeon).", "r²SCAN+rVV10 single point, 4 runs (95 atoms): 257 to 1,722 s each on 16 vCPUs (AMD EPYC, Intel Xeon).", "run in the DFT code that needed more memory, 3 runs: 108 to 581 s each on 8 vCPUs (AMD EPYC, Intel Xeon).", "rev-vdW-DF2 relaxation, 2 runs (95 atoms): 967 to 1,830 s each on 8 vCPUs (Intel Xeon).", "rev-vdW-DF2 single point, 2 runs (95 atoms): 81 to 88 s each on 16 vCPUs (AMD EPYC, Intel Xeon).", "vdW-DF2 relaxation, 2 runs (95 atoms): 799 to 2,161 s each on 16 vCPUs (AMD EPYC, Intel Xeon).", "vdW-DF2 single point, 2 runs (95 atoms): 82 to 278 s each on 16 vCPUs (AMD EPYC, Intel Xeon)."]}